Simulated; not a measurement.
{"formula": "MoNi3", "space_group": "Pmmn", "property": "plasma frequency and Fermi velocity", "method": {"name": "r²SCAN", "program": "The DFT code and BoltzTraP2 26.3.1", "known_error": "In our tests on 28 metals, its plasma frequencies missed the measured ones by 13% in the median and were mostly too high, most of all in the magnets Fe and FeSn, at 1.7 and 2.6 times the measured."}, "notes": ["BoltzTraP2 interpolated the bands from 896 irreducible k-points. The sums over the Fermi surface are at 300 K, without spin–orbit coupling. The plasma frequency is Drude's, unscreened. All electrons are taken to have one mean free path λ, which isn't calculated. Correlations that make electrons heavier are left out."], "caution": "The crystal's structure or ground state is in some doubt; see the notes after the results.", "values": {"plasma_frequency_eV": 3.9, "rms_fermi_velocity_1e5_m_per_s": 2.94, "resistivity_times_mean_free_path_1e-16_ohm_m2": 10.4, "lowest_plasma_frequency_eV": 2.4, "highest_plasma_frequency_eV": 5.69, "resistivity_times_mean_free_path_along_best_axis_1e-16_ohm_m2": 4.84, "resistivity_times_mean_free_path_along_worst_axis_1e-16_ohm_m2": 28.7}, "structure": {"origin_choice": 2, "cell": {"a": 4.199, "b": 4.973, "c": 4.422}, "sites": [["Mo", "2a", 0.25, 0.25, 0.1543], ["Ni", "2b", 0.25, 0.75, 0.1667], ["Ni", "4e", 0.25, -0.0014, 0.6596]], "relaxed_in": "r²SCAN", "starting_structure": "a measured one from the Crystallography Open Database"}, "ground_state": {"method": "r²SCAN", "program": "dft", "energy_above_hull_meV_per_atom": 0, "magnetic_order": "none"}, "notes_on_the_results": {"notes": ["The plasma frequency is 5.69 eV along b, 2.74 along a and 2.40 along c, with a root mean square of 3.90.", "The resistivity times λ is 4.84 × 10⁻¹⁶ Ω m² along b, 21.3 along a and 28.7 along c, with a harmonic mean of 10.4.", "The remaining notes are on the crystal's structure and ground state.", "Learned potentials relaxed some other structures of this formula and put them higher, and DFT didn't calculate them, so one may still be lower."]}, "run_times": {"this_property": ["r²SCAN single point with band energies (8 atoms, 490 k-points, bands at 144 k-points): 30 s on 4 vCPUs (Intel Xeon).", "r²SCAN single point with band energies, 4 runs (8 atoms, 490 k-points): from 12 s (bands at 320 k-points) to 69 s (bands at 896 k-points) on 16 vCPUs (Intel Xeon), summing to 2.0 min.", "BoltzTraP2, band interpolation and Boltzmann transport, 3 runs (8 atoms, 5 bands): from 3 s (144 irreducible k-points) to 7 s (896 irreducible k-points) on 4 vCPUs (AMD EPYC), summing to 14 s.", "Together these used 36 vCPU-minutes."]}}